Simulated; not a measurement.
{"formula": "Ca4In2Ga", "space_group": "R-3m", "property": "orbital make-up of the electronic states", "method": {"name": "r²SCAN, with Löwdin's projections of the states", "program": "our DFT code", "known_error": "In our tests on 61 crystals, our DFT code and VASP agreed within 0.05 eV on a centre and 1 point on a share nine times in ten, but another choice of orbitals often changes a share by 10 to 60% of itself, and typically moves a centre by 0.1 eV, or by 0.3 for an early metal's d and 0.7 for a metal's p."}, "notes": ["Our DFT code projects the states on free atoms' orbitals, made orthogonal by Löwdin's method, and our own script averages over energy, so counts and shares are approximate.", "A shell's centre is the mean energy of the middle 80% of its filled states, over all its element's atoms, and its marks are the means around their 10% and 90% points. Its count includes its share of the bonds, so a formally empty shell has one too.", "Energies are from the Fermi level, and states are counted down to −17 eV. A shell may have gaps between its marks, so its centre is a mean and needn't be a level. Weight in a distant band can pull a mark far out, and the centre too.", "Densities of states are of both spins, and are converged to about 5%, except beside narrow peaks and in dips. Those at the Fermi level are averaged over about 0.1 eV, so beside a steep edge they take in its tail.", "The rest of the states lies in shells that aren't named, such as most elements' outer s, or in no orbital, as between the atoms. Most metals' empty p shells aren't projected on, so their neighbours' counts and shares take in part of that weight.", "The empty d shell of Ca is projected on for the shares, and not for the counts.", "The d shell of Ca is wide enough to take in part of the neighbours' states, so its weight at the Fermi level can be too high.", "These states are calculated without spin–orbit coupling, which would split In 5p."], "values": {"filled_shells": {"In 5s": {"electrons_per_atom": 1.6, "centre_eV": -5.19, "lower_mark_eV": -6.1, "upper_mark_eV": -3.1}, "In 5p": {"electrons_per_atom": 3.3, "centre_eV": -1.01, "lower_mark_eV": -2.7, "upper_mark_eV": -0.1}, "Ga 4s": {"electrons_per_atom": 1.7, "centre_eV": -5.65, "lower_mark_eV": -6.9, "upper_mark_eV": -2.2}, "Ga 4p": {"electrons_per_atom": 2.5, "centre_eV": -1.61, "lower_mark_eV": -4.3, "upper_mark_eV": -0.7}}, "states_at_the_fermi_level_per_eV_per_atom": 0.62, "mean_states_per_eV_per_atom_in_ranges_from_the_fermi_level": {"−1.5 to 0 eV": 0.72, "−0.3 to 0 eV": 0.99, "0 to 0.3 eV": 0.46, "0 to 1.5 eV": 0.53}, "shares_at_the_fermi_level_percent": {"In 5p": 58, "Ca 3d": 31, "Ga 4p": 3, "Ga 4s": 3, "the rest": 6}, "states_at_the_fermi_level_per_eV_per_atom_of_its_element": {"Ca 3d": 0.33, "In 5s": 0.007, "In 5p": 1.25, "Ga 4s": 0.12, "Ga 4p": 0.13}}, "structure": {"cell": {"a": 5.327, "c": 26.39}, "sites": [["Ca", "6c", 0, 0, 0.1236], ["Ca", "6c", 0, 0, 0.3735], ["In", "6c", 0, 0, 0.2509], ["Ga", "3a", 0, 0, 0]], "relaxed_in": "r²SCAN", "starting_structure": "a calculated one from the Alexandria database"}, "ground_state": {"method": "r²SCAN", "program": "our DFT code", "energy_above_hull_meV_per_atom": 93, "magnetic_order": "none"}, "notes_on_the_results": {"notes": ["Within 1.5 eV of the Fermi level the density of states, per eV and atom and averaged over about 0.1 eV, is highest (1.25) at −1.05 eV. It stays above half of that from −1.23 to −0.88 eV. Within 1.5 eV of the Fermi level it is lowest (0.25) at +0.40 eV."]}, "run_times": {"this_property": ["Our DFT code, r²SCAN single point with density of states, 2 runs (7 atoms, 8×8×8 k-mesh, 15×15×15 k-mesh for the density of states): 15 to 45 s each on 16 vCPUs.", "Of these, the runs added for the analysis of the shells (methods run: r²SCAN) used 12 vCPU-minutes.", "Of these, the runs added for the analysis of the Fermi level (methods run: r²SCAN) used 4.0 vCPU-minutes.", "A calculation may also rest on runs that weren't added for it."]}}